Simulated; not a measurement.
{"material": "amorphous Sb₃₈Se₆₂", "family": "infrared chalcogenide glasses", "design": {"base": "Se", "second": "Sb", "second_percent": 38, "third": null, "third_percent": 0, "fourth": null, "fourth_percent": 0}, "nominal_atomic_percent": {"Sb": 38.0, "Se": 62.0}, "method": "One cell of this glass. A learned potential (a NEP) made a melt of about 100 atoms at 1400 K. The DFT code then cooled it on r²SCAN+rVV10's own forces, from 1200 to 300 K at 14 K/ps under 0.3 GPa, at Γ, with large-core PAW datasets, a cutoff of 300 eV, a smearing of 0.15 eV, steps of 10 fs and a loose convergence of the electrons. It then relaxed the atoms and the volume at 0 K, with its usual datasets. One cell's values scatter about the glass's. The load was chosen to bring six trial glasses near their measured densities when a learned potential cooled them. So fast a quench leaves more disorder than a real glass has, and the composition may really crystallise or unmix. The DFT code calculated the cells in r²SCAN+rVV10 at Γ, without spin. A cell counts as relaxed if no force is over 0.15 eV/Å. A learned potential proposes how the ions follow a strain or a field, and directions in which it slides are pinned. That can leave one cell's modulus a fifth too high. The moduli are Voigt's averages, an upper bound. Neighbours are counted within 0.4 Å of the sum of their covalent radii but not across four-membered rings, and their means are over the atoms. The mean bond length averages each kind of bond's median. The formation energy is from the elements' crystals, in the same build and at the same cutoff but on their own k-meshes, with no correction. The electrons' responses are plain r²SCAN's. ε∞ and the Born charges are by perturbation theory, on a shifted 2×2×2 mesh. The spectrum is the DFT code's, of independent electrons on a 2×2×2 mesh, with the empty bands raised by HSE06's shift. Tauc's line is fitted where α is 100,000 to 400,000 per cm. The index is at 1550 nm, from that spectrum alone. The index leaves out the defects' absorption, below the Tauc gap or under 0.25 eV in r²SCAN. From that cut up to the foot of the range of Tauc's fit, or to 0.2 eV above the cut if that is higher, ε₂ is capped by a curve of Tauc's form, (1 − cut/E)², which is scaled to meet the spectrum there, so that ε₂ falls to zero with no step. That shape is a choice. The cut, and the share of ε₂ that the cap keeps, are the whole glass's. A nearly gapless cell's index can be a fifth from the others'. In plain r²SCAN this cell's gap is 1.35 eV at Γ, but 1.28 eV on the spectrum's mesh, so a gap at Γ overstates its band gap.", "check_against_measurements": "None of these values has been checked against measurements.", "atoms_in_the_cell": {"Sb": 38, "Se": 62}, "density_g_per_cm3": 4.916, "youngs_modulus_gpa": null, "mean_coordination": 2.4, "mean_bond_length_angstrom": 2.609, "formation_energy_ev_per_atom": -0.178, "static_dielectric_constant": 18.789, "refractive_index": 2.986, "tauc_gap_ev": 1.686, "bulk_modulus_gpa": null, "shear_modulus_gpa": null, "electronic_dielectric_constant": 8.907, "hse06_gap_between_levels_at_gamma_ev": 1.74, "failures": [], "structure_relaxed_by_dft": {"cubic_cell_side_angstrom": 14.761, "positions_angstrom": {"Sb": [[9.228, 6.317, 5.371], [13.759, 2.568, 13.03], [14.571, 8.141, 11.197], [8.881, 13.72, 0.55], [11.689, 1.358, 9.747], [6.36, 4.375, 2.783], [12.915, 5.007, 9.698], [2.542, 7.929, 7.522], [11.736, 3.303, 5.869], [11.468, 9.598, 3.399], [4.749, 13.216, 0.071], [8.769, 1.312, 4.351], [5.477, 13.626, 4.398], [8.841, 6.242, 0.563], [0.75, 11.047, 8.772], [2.33, 10.301, 1.272], [1.347, 4.31, 8.42], [8.008, 10.622, 5.502], [5.446, 9.161, 3.097], [12.504, 5.987, 3.158], [0.592, 13.9, 0.761], [5.814, 9.219, 13.84], [14.362, 9.747, 5.964], [7.955, 2.412, 14.426], [12.977, 13.113, 3.652], [5.17, 11.746, 10.931], [6.776, 5.978, 11.922], [7.387, 0.26, 10.832], [3.832, 2.413, 6.349], [3.158, 6.405, 3.243], [8.386, 3.104, 8.619], [12.571, 6.285, 13.954], [5.89, 5.867, 8.103], [12.128, 12.139, 13.626], [14.592, 14.578, 6.812], [7.787, 9.68, 9.528], [2.91, 1.416, 13.169], [14.461, 13.76, 10.921]], "Se": [[7.047, 2.562, 12.012], [13.798, 4.456, 4.827], [13.34, 2.61, 7.851], [14.056, 9.105, 3.425], [4.507, 1.032, 0.468], [6.892, 12.086, 8.98], [12.992, 14.46, 14.435], [9.807, 1.01, 7.966], [7.499, 8.655, 7.124], [12.552, 0.32, 5.263], [4.95, 14.259, 11.437], [4.923, 7.822, 11.865], [4.883, 7.401, 4.933], [8.479, 7.586, 13.085], [11.933, 7.427, 10.819], [10.432, 0.722, 12.279], [2.653, 9.533, 9.614], [10.112, 4.752, 3.44], [6.839, 12.665, 1.743], [6.324, 1.481, 8.812], [0.076, 11.363, 0.468], [2.159, 9.716, 5.638], [10.573, 5.18, 7.351], [13.832, 10.543, 10.72], [7.678, 14.138, 5.702], [7.063, 11.194, 12.627], [10.291, 10.469, 9.333], [10.189, 0.205, 2.471], [1.982, 13.726, 13.308], [11.373, 11.628, 5.014], [8.05, 9.053, 3.355], [2.668, 4.788, 6.25], [4.881, 7.115, 1.392], [0.352, 12.535, 5.056], [6.639, 1.769, 2.967], [1.045, 2.464, 14.661], [7.042, 4.127, 6.512], [14.23, 8.286, 13.778], [11.021, 7.699, 0.78], [11.23, 8.049, 5.488], [3.247, 12.568, 2.164], [10.502, 13.173, 11.842], [0.18, 1.559, 10.894], [13.072, 13.381, 8.646], [5.466, 11.195, 5.424], [0.001, 7.458, 7.569], [1.898, 13.202, 9.689], [3.858, 3.919, 3.173], [11.004, 3.695, 10.797], [2.448, 1.975, 8.524], [3.559, 14.089, 6.234], [9.954, 4.122, 14.331], [2.406, 0.828, 4.81], [13.649, 4.862, 1.079], [4.819, 4.228, 9.825], [11.312, 8.47, 8.722], [6.214, 4.287, 0.173], [2.915, 5.589, 10.142], [7.995, 6.362, 9.639], [3.362, 10.333, 13.657], [10.358, 11.607, 0.709], [14.547, 4.824, 11.835]]}}, "notes_on_the_results": {"why_null": "Values of youngs_modulus_gpa, bulk_modulus_gpa and shear_modulus_gpa that aren't known to be sound are left out."}, "run_times": ["melt and quench on a learned NEP in LAMMPS, and an anneal on PET-MAD-S 1.6, of which only 4 hot melts are used here, 6 runs (100 atoms): 901 to 1,328 s each on 4 vCPUs (AMD EPYC).", "r²SCAN+rVV10 dynamics in the DFT code, for one of a quench's four stages, 16 runs (100 atoms): 171 to 293 s each on one H100.", "r²SCAN+rVV10 relaxation, 4 runs (100 atoms): 177 to 390 s each on 8 vCPUs (Intel Xeon).", "r²SCAN optical spectrum and HSE06 levels in the DFT code, 4 runs (100 atoms): 131 to 472 s each on 16 vCPUs (AMD EPYC, Intel Xeon).", "r²SCAN+rVV10 elastic constants in the DFT code, with the ions' moves proposed by the learned potential PET-MAD-S 1.6, 4 runs (100 atoms): 304 to 422 s each on 16 vCPUs (Intel Xeon).", "r²SCAN response to a field in the DFT code, 4 runs (100 atoms): 21 to 23 s each on one H100.", "r²SCAN+rVV10 force constants in the DFT code, along moves proposed by the learned potential PET-MAD-S 1.6, 4 runs (100 atoms): 182 to 361 s each on 16 vCPUs (AMD EPYC, Intel Xeon)."]}